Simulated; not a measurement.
{"formula": "Sr2LaInSe5", "space_group": "Cmc2_1", "property": "electric field gradients and quadrupole couplings", "method": {"name": "r²SCAN+rVV10", "program": "dft", "known_error": "In our tests on 74 crystals, 83 quadrupole couplings of various elements lay typically 10% from the measured ones, and within 25% four times in five, though small ones can be far off."}, "notes": ["The gradients are for atoms at rest. Vzz is the tensor's principal value of largest size. A coupling is the size of eQVzz/h, for the isotope's tabulated quadrupole moment Q (Stone, IAEA, INDC(NDS)-0833, 2021). A site's number counts its element's sites in the structure's order.", "Spin–orbit coupling is left out, which can move the gradients at and beside In. In our tests it moved some heavy elements' by next to nothing, and Bi's in Bi₂Se₃ by over half.", "The remaining notes are on the crystal's structure and ground state.", "The gap in r²SCAN+rVV10 is typically 20 to 30% too narrow, by our tests."], "caution": "Some of these results are doubtful; see the notes after them.", "structure": {"cell": {"a": 4.26, "b": 18.636, "c": 12.938}, "sites": [["Sr", "4a", 0, 0.1127, 0], ["Sr", "4a", 0, 0.1277, 0.3663], ["La", "4a", 0, 0.2123, 0.664], ["In", "4a", 0, 0.4541, 0.2388], ["Se", "4a", 0, 0.0463, 0.6223], ["Se", "4a", 0, 0.2888, 0.0062], ["Se", "4a", 0, 0.3193, 0.3234], ["Se", "4a", 0, 0.3677, 0.6802], ["Se", "4a", 0, 0.4933, 0.9181]], "relaxed_in": "r²SCAN+rVV10", "starting_structure": "a calculated one from the Alexandria database"}, "values": {"sites": {"Sr1": {"Vzz_1e21_V_per_m2": 1.33, "asymmetry": 0.67, "isotope": "87Sr", "quadrupole_coupling_size_MHz": 9.82, "highest_NQR_line_MHz": 1.58}, "Sr2": {"Vzz_1e21_V_per_m2": -3.22, "asymmetry": 0.51, "isotope": "87Sr", "quadrupole_coupling_size_MHz": 23.7, "highest_NQR_line_MHz": 3.87}, "La": {"Vzz_1e21_V_per_m2": -1.96, "asymmetry": 0.62, "isotope": "139La", "quadrupole_coupling_size_MHz": 9.77, "highest_NQR_line_MHz": 2.01}, "In": {"Vzz_1e21_V_per_m2": 11.2, "asymmetry": 0.8, "Vzz_axis": "towards a neighbouring Se", "isotope": "115In", "quadrupole_coupling_size_MHz": 209, "highest_NQR_line_MHz": 32.9}, "Se1": {"Vzz_1e21_V_per_m2": -22.2, "asymmetry": 0.72}, "Se2": {"Vzz_1e21_V_per_m2": 1.8, "asymmetry": 0.32}, "Se3": {"Vzz_1e21_V_per_m2": 14.6, "asymmetry": 0.04}, "Se4": {"Vzz_1e21_V_per_m2": -3.53, "asymmetry": 0.82}, "Se5": {"Vzz_1e21_V_per_m2": 24.8, "asymmetry": 0.13}}}, "ground_state": {"method": "r²SCAN+rVV10", "program": "dft", "energy_above_hull_meV_per_atom": 39, "magnetic_order": "none"}, "notes_on_the_results": {"notes": ["By Löwdin's projections, In's p orbital along the axis of Vzz holds 0.51 electrons, and the two across it 0.56 each on average. These counts move charge from anions to cations, so they compare only between sites with like neighbours, and to about 0.03 electron. In our tests an imbalance of under 0.2 electron followed the gradient poorly.", "Where the asymmetry is near 1, Vzz's sign and axis say little."]}, "run_times": {"this_property": ["r²SCAN+rVV10 single point with electric field gradients (18 atoms, 80 k-points): 22 s on 16 vCPUs (AMD EPYC).", "r²SCAN+rVV10 single point (18 atoms, 80 k-points): 31 s on 16 vCPUs (AMD EPYC).", "Together these used 14 vCPU-minutes."]}}